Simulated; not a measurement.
{"formula": "Cs3AgCa2Cl9", "space_group": "P-3m1", "property": "magnetic ground state among collinear orders", "method": {"name": "r²SCAN+rVV10", "program": "dft", "known_error": "On oxides and halides that come out as metals without a U in our tests, it told rightly whether a magnet has a net moment or is an antiferromagnet in 25 of 44, and gave moments to 32 of 38 that have no magnetic order. Its competing phases and elements may have used any of our builds. Put on one zero, their energies agreed within 0.13 meV per atom in nine of ten, but about one magnetic run in fifty ended in another state."}, "notes": ["The moments are spins alone, and a site's is that within a sphere whose radius is about 0.4 of its atom's shortest bond.", "A label such as Cl2 counts that element's sites, in the structure's order.", "Without a U, r²SCAN+rVV10 can turn an insulating oxide or halide with moments into a metal.", "r²SCAN+rVV10 can give a metal moments that are too large, or that the real one lacks, and can choose the wrong order."], "caution": "Some of these results are doubtful; see the notes after them.", "values": {"magnetic_order": "ferromagnetic", "kind_of_order_is_decided_in_this_method": false, "net_moment_μB_per_formula_unit": 1.0, "magnetisation_T": 0.026, "site_moments_μB": {"Ag": 0.4, "Cl2": 0.08}, "spin_polarisation_at_fermi_level_percent": -100, "whole_band_gap_of_the_insulating_spin_eV": 5.49, "list_of_orders": [{"order": "parallel spins", "energy_meV_per_magnetic_atom": 0}, {"order": "spins opposed in none of the Ag–Ag pairs at 7.48 Å and all at 9.20 Å", "energy_meV_per_magnetic_atom": 0.3}, {"order": "spins opposed in 1/3 of the Ag–Ag pairs at 7.48 Å and all at 9.20 Å", "energy_meV_per_magnetic_atom": 8.6}, {"order": "spins opposed in 2/3 of the Ag–Ag pairs at 7.48 Å and all at 9.20 Å", "energy_meV_per_magnetic_atom": 19.6}]}, "structure": {"cell": {"a": 7.478, "c": 9.201}, "sites": [["Cs", "1a", 0, 0, 0], ["Cs", "2d", "1/3", "2/3", 0.3377], ["Ag", "1b", 0, 0, 0.5], ["Ca", "2d", "1/3", "2/3", 0.8294], ["Cl", "3e", 0.5, 0, 0], ["Cl", "6i", 0.1634, 0.8366, 0.6607]], "relaxed_in": "r²SCAN+rVV10", "starting_structure": "a calculated one from the Alexandria database"}, "ground_state": {"method": "r²SCAN+rVV10", "program": "dft", "energy_above_hull_meV_per_atom": 53}, "notes_on_the_results": {"notes": ["By their coarse meshes of k-points, the list's energies can be several meV off.", "The polarisation is averaged over about 0.1 eV, and is negative since it favours the minority spin.", "The magnetic order is undecided, since the lowest states are too close to rank with confidence. One of them has opposed spins and no net moment, and the values are for another.", "This is the lowest state found from eight collinear starts. The list's distances and energies, per Ag, are from rougher runs with fewer k-points, on the structure relaxed from parallel spins. With the full k-points, and relaxed only where that promised a gain, the best other state lies 0.5 meV per Ag higher. The list leaves out further states, from +20 up.", "The Ag ions lie on a symmetry axis and, by a rough count from the net moment, may have their d level partly filled. Uniform strains that split it led to no clearly lower state, but no run started from a Jahn–Teller distortion that alternates from ion to ion. So r²SCAN+rVV10 could have missed a gap that needs such a distortion, or an order of the orbitals or charges.", "The ground state's Fermi level lies less than 0.1 eV below a gap of about 5.0 eV, with 1 hole between them for every 15 atoms. It is a half-metal, with its gap in the majority spin."]}}